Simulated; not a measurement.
{"formula": "Y5P4S", "space_group": "I4/m", "property": "plasma frequency and Fermi velocity", "method": {"name": "r²SCAN", "program": "The DFT code and BoltzTraP2 26.3.1", "known_error": "In our tests on 28 metals, its plasma frequencies missed the measured ones by 13% in the median and were mostly too high, most of all in the magnets Fe and FeSn, at 1.7 and 2.6 times the measured."}, "notes": ["BoltzTraP2 interpolated the bands from 352 irreducible k-points. The sums over the Fermi surface are at 300 K, without spin–orbit coupling. The plasma frequency is Drude's, unscreened. All electrons are taken to have one mean free path λ, which isn't calculated. Correlations that make electrons heavier are left out."], "structure": {"cell": {"a": 8.939, "c": 5.646}, "sites": [["Y", "2a", 0, 0, 0], ["Y", "8h", 0.1961, 0.3983, 0], ["P", "8h", 0.1005, 0.7015, 0], ["S", "2b", 0, 0, 0.5]], "relaxed_in": "r²SCAN", "starting_structure": "a calculated one from the Alexandria database"}, "values": {"plasma_frequency_eV": 3.58, "rms_fermi_velocity_1e5_m_per_s": 7.91, "resistivity_times_mean_free_path_1e-16_ohm_m2": 30.7, "lowest_plasma_frequency_eV": 3.5, "highest_plasma_frequency_eV": 3.72, "resistivity_times_mean_free_path_along_best_axis_1e-16_ohm_m2": 28.4, "resistivity_times_mean_free_path_along_worst_axis_1e-16_ohm_m2": 32.0}, "ground_state": {"method": "r²SCAN", "program": "dft", "energy_above_hull_meV_per_atom": 0, "magnetic_order": "none"}, "notes_on_the_results": {"notes": ["The plasma frequency is 3.50 eV in the ab plane and 3.72 along c, with a root mean square of 3.58. On their own k-mesh, these sums have 0.18 states per eV and atom at the Fermi level.", "The resistivity times λ is 32.0 × 10⁻¹⁶ Ω m² in the ab plane and 28.4 along c, with a harmonic mean of 30.7."]}, "run_times": {"this_property": ["r²SCAN single point with band energies, 5 runs (10 atoms, 256 k-points): from 7 s (bands at 50 k-points) to 12 s (bands at 320 k-points) on 16 vCPUs (AMD EPYC), summing to 52 s.", "BoltzTraP2, band interpolation and Boltzmann transport, 3 runs (10 atoms, 5 bands): from 5 s (352 irreducible k-points) to 7 s (50 irreducible k-points) on 4 vCPUs (Intel Xeon), summing to 18 s.", "Together these used 15 vCPU-minutes."]}}